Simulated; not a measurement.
{"formula": "C4H9FeN2O2S", "space_group": "C2/m", "property": "band gap", "method": {"name": "HSE06, without phonons or spin–orbit coupling", "program": "dft", "known_error": "In our tests on 44 magnetic insulators of 3d metals, HSE06 missed the measured gap, mostly an edge of absorption, by 0.7 eV on average, and was usually too wide."}, "notes": ["Excitations within a partly filled d shell can absorb light far below this gap.", "Coordinates of k are in the reciprocal axes of the conventional cell.", "The remaining notes are on the crystal's structure and ground state.", "r²SCAN+rVV10 can choose the wrong magnetic order, or give one to a crystal that really has none."], "caution": "Some of these results are doubtful; see the notes after them.", "structure": {"cell": {"a": 11.599, "b": 12.212, "c": 5.632, "beta": 109.18}, "sites": [["N", "8j", 0.069, 0.1779, 0.2556], ["H", "4i", 0.3888, 0, 0.5214], ["H", "8j", 0.0569, 0.3955, 0.8102], ["H", "8j", 0.1575, 0.3947, 0.1247], ["H", "8j", 0.196, 0.3232, 0.8869], ["H", "8j", 0.2499, 0.4276, 0.5498], ["Fe", "4g", 0, 0.1084, 0], ["C", "4i", 0.2874, 0, 0.131], ["C", "4i", 0.2926, 0, 0.4031], ["C", "8j", 0.1529, 0.3969, 0.9284], ["O", "8j", 0.1111, 0.2417, 0.4148], ["S", "4i", 0.1288, 0, 0.8984]], "relaxed_in": "r²SCAN+rVV10", "starting_structure": "a measured one from the Crystallography Open Database"}, "values": {"band_gap_eV": 3.41, "gap_type": "indirect, but nearly direct", "valence_top_at": "zone-boundary point k = (1, 0, −0.5)", "conduction_bottom_at": "Γ", "least_direct_gap_eV": 3.44, "least_direct_gap_at": "Γ", "sizes_of_the_largest_moments_within_atomic_spheres_μB": {"Fe": 2.11, "O": 0.23, "N": 0.19}}, "ground_state": {"method": "r²SCAN+rVV10", "program": "dft", "energy_above_hull_meV_per_atom": 332, "band_gap_eV": 1.96, "magnetic_order": "antiferromagnetic"}, "notes_on_the_results": {"notes": ["The moments change markedly in HSE06: one on Fe is 2.11 μB, against 0.70 μB in r²SCAN+rVV10.", "The remaining notes are on the crystal's structure and ground state.", "Its volume ends 6% smaller than in the measured structure from which it began. The calculation leaves out thermal and zero-point expansion."]}, "run_times": {"this_property": ["HSE06 single point with band energies (38 atoms, 24 k-points, bands at 3 k-points, spin-polarised): 76 s on 16 vCPUs (AMD EPYC)."]}}